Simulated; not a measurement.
{"formula": "Zr2Pd2Au", "space_group": "Cmcm", "property": "surface energy and work function", "of": {"face": "(0 0 1)", "termination": "Zr2Pd2Au, with Zr2Pd2Au at 2.45 Å beneath it as cut"}, "method": {"name": "r²SCAN on a slab", "program": "dft"}, "notes": ["The slab is bare and stoichiometric. A learned potential (PET-OMat) chose its cut and starting positions, from which r²SCAN relaxed it.", "The values leave out spin–orbit coupling."], "caution": "Some of these results are doubtful; see the notes after them.", "structure": {"cell": {"a": 14.987, "b": 4.981, "c": 4.907}, "sites": [["Zr", "8g", 0.1133, 0.2353, 0.25], ["Pd", "8g", 0.1982, 0.7271, 0.25], ["Au", "4c", 0, 0.7049, 0.25]], "relaxed_in": "r²SCAN", "starting_structure": "a calculated one, made by putting other elements into a structure from the Materials Project or the Crystallography Open Database and relaxing it with the learned potential PET-OMat", "slab": {"atoms": 30, "thickness_A": 14.7, "surface_cell": {"a": 4.98, "b": 7.9, "gamma": 71.6}}}, "values": {"surface_energy_J_per_m2": null, "work_function_eV": null}, "ground_state": {"method": "r²SCAN", "program": "dft", "energy_above_hull_meV_per_atom": 37, "magnetic_order": "none"}, "notes_on_the_results": {"notes": ["More than 3.5 Å below the face, neighbouring atoms move 0.5 Å against each other as the slab relaxes, so it may no longer be a piece of this crystal. So its figures are unreliable, and none is given as a value.", "The cut breaks 10.7 Zr–Au (3.00 Å), 10.7 Zr–Pd (2.77 Å), 10.7 Zr–Zr (3.39 to 3.60 Å), 5.4 Pd–Pd (2.91 Å) and 2.7 Au–Au (3.19 Å) bonds per nm², for the two new faces together."], "on_the_method": {"known_error": "None applies, since it gives no value."}}, "run_times": {"this_property": ["The learned potential PET-OMat, first guess at the structure, which DFT may not use (10 atoms): 14 s on 4 vCPUs (Intel Xeon).", "The learned potential PET-OMat, screening and relaxations of candidate slabs, 4 runs (at most 112 atoms): from 33 s (1 face) to 2.0 min (14 faces) on 16 vCPUs, summing to 3.9 min.", "r²SCAN relaxation in a fixed cell, 4 runs (cell with vacuum): from 28 s (20 atoms, 64 k-points, 5 steps) to 56 s (30 atoms, 64 k-points, 5 steps) on 16 vCPUs, summing to 2.7 min.", "r²SCAN single point, 4 runs: from 74 s (10 atoms, 1,694 k-points) to 1.8 min (30 atoms, 121 k-points, cell with vacuum) on 4 vCPUs, summing to 5.8 min.", "r²SCAN single point, 4 runs: from 29 s (20 atoms, 648 k-points) to 47 s (40 atoms, 72 k-points, cell with vacuum) on 16 vCPUs, summing to 2.5 min.", "Together these used 2.8 vCPU-hours.", "These runs were for 4 cuts of its faces together."]}}